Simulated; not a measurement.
{"formula": "Y3Au3Bi4", "space_group": "I-43d", "property": "point defect", "of": {"defect": "Au vacancy"}, "method": {"name": "r²SCAN+rVV10 supercell at one k-point, searched from several starting structures in PBEsol, corrected for its size, and set against HSE06's band edges", "program": "VASP 6.6.1, with our DFT code for the band edges and the permittivity, and pydefect 0.10.1 for the correction"}, "notes": ["Charges from +1 to −1 were calculated, in a supercell of 60 atoms whose images lie 10.1 Å apart. There, at one mean-value k-point, away from Γ, VASP relaxed five defect structures with PBEsol, and then, with r²SCAN+rVV10, the best at each charge that the defect held. A relaxation stops, often at its first step in the second functional, once it is predicted to gain under 4 meV more in the first or 8 meV in the second, and that gain is counted. One that runs out of steps may have up to 50 meV left. The size correction (after Kumagai and Oba) uses a static permittivity of 38.", "The remaining notes are on the crystal's structure and ground state.", "Without spin–orbit coupling, the gap in r²SCAN+rVV10 of a compound of Pb, Bi or Po can be far wider than the real one, as it is in PbTe and Bi₂Te₃.", "With spin–orbit coupling a gap in r²SCAN+rVV10 is usually too narrow, so it needn't be nearer the real one than the gap without."], "caution": "The crystal's structure or ground state is in some doubt; see the notes after the results.", "values": {"host_band_gap_eV": 0.74, "stable_charges": [0, -1], "transition_levels": [{"charges": "0/-1", "above_valence_band_eV": 0.01, "below_conduction_band_eV": 0.74, "kind": "shallow acceptor"}], "formation_energy_with_fermi_level_at_valence_band_top_eV": {"0": 0.93, "-1": 0.94}, "formation_energy_with_fermi_level_in_mid_gap_eV": 0.56, "growth_for_these_energies": {"favours_the_defect": "most", "chemical_potentials_from_elements_at_0_K_eV": {"Au": -0.27}, "in_equilibrium_with": ["elemental Bi", "solid YBi from the Materials Project"]}, "opposite_growth": {"chemical_potentials_from_elements_at_0_K_eV": {"Au": -0.23}, "in_equilibrium_with": ["elemental Bi", "solid YAu₃ from the Materials Project"], "adds_to_formation_energy_eV": 0.04}}, "structure": {"cell": {"a": 10.061}, "sites": [["Y", "12a", 0.375, 0, 0.25], ["Au", "12b", 0.875, 0, 0.25], ["Bi", "16c", 0.0904, 0.0904, 0.0904]], "relaxed_in": "r²SCAN+rVV10", "starting_structure": "a calculated one from the Alexandria database"}, "ground_state": {"method": "r²SCAN+rVV10", "program": "our DFT code", "energy_above_hull_meV_per_atom": 0, "magnetic_order": "none"}, "notes_on_the_results": {"notes": ["Aligned by the mean electrostatic potential, HSE06's valence-band top lies 0.11 eV below r²SCAN+rVV10's, and its conduction-band bottom 0.07 eV above r²SCAN+rVV10's, whose gap is 0.57 eV with the supercell's settings. These values leave out spin–orbit coupling, which narrows the ground state's gap by 0.18 eV. Unless it is said below, a deep level stays put while those edges move, so its depth changes by that edge's shift.", "The level (0/−1) is shallow: no deeper state of its hole was found by a search that began in PBEsol, and a hydrogen-like model with a calculated band mass of 0.72 free-electron masses binds it by under 0.01 eV.", "At a charge of −1, its 4 nearest Bi (at first 2.85 Å away) move about 0.2 Å inwards, and its 4 nearest Y (at first 3.08 Å away) move about 0.05 Å inwards.", "The remaining notes are on the crystal's structure and ground state.", "The ground state's band edges weren't searched for again with spin–orbit coupling, so its gap with that may be too wide."], "on_the_method": {"known_error": "This sort of defect wasn't checked systematically, but donors' levels deeper than 0.1 eV were 0.4 eV from measured ones on average, and anion vacancies' 0.6 eV; formation energies were 0.5 eV off for Schottky and Frenkel pairs, nearly all in halides, and a like calculation of neutral oxygen vacancies was 0.8 eV off."}}, "run_times": {"this_property": ["Our DFT code, r²SCAN single point, 2 runs (20 atoms): 17 s (3×3×3 k-mesh) and 31 s (5×5×5 k-mesh) on 4 vCPUs (AMD EPYC).", "Our DFT code, r²SCAN single point with band energies, 3 runs (20 atoms, 4×4×4 k-mesh): from 13 s (bands at 20 k-points) to 18 s (bands at 19 k-points) on 16 vCPUs (AMD EPYC), summing to 47 s.", "Our DFT code, r²SCAN single point with band energies (20 atoms, 32 k-points, bands at 4 k-points): 23 s on 4 vCPUs (AMD EPYC).", "Our DFT code, HSE06 single point with band energies (20 atoms, 3×3×3 k-mesh, bands at 3 k-points): 2.8 min on 16 vCPUs (AMD EPYC).", "Our DFT code, r²SCAN DFPT Γ-point phonons, permittivity and Born charges with their ground state (20 atoms, 5×5×5 k-mesh, further k-points of its own for the field's response): 4.3 min on 16 vCPUs (AMD EPYC).", "pydefect, finite-size charge corrections, 4 runs: 2 to 3 s each on 4 vCPUs (AMD EPYC), summing to 11 s.", "Its runs, timed or not, include those on the perfect crystal, and any on an element, but not those behind its hull of competing phases."]}}